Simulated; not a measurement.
{"formula": "Zn2SeS", "space_group": "P-4m2", "property": "point defect", "of": {"defect": "N on S's site"}, "method": {"name": "HSE06 supercell at one k-point, with the atoms held where r²SCAN left them after a search in PBEsol, and corrected for its size", "program": "VASP 6.6.1, with our DFT code for the band gap and the permittivities, and pydefect 0.10.1 for the correction", "known_error": "Only two deep acceptors' levels were checked, which were 0.06 and 0.13 eV deeper than measured."}, "notes": ["Only the nearest neighbours are listed, so longer bonds may be left out.", "The remaining notes are on the crystal's structure and ground state.", "The gap in r²SCAN is typically 20 to 30% too narrow, by our tests."], "caution": "Some of these results are doubtful; see the notes after them.", "values": {"host_band_gap_eV": 2.76, "stable_charges": [0, -1], "transition_levels": [{"charges": "0/-1", "above_valence_band_eV": null, "below_conduction_band_eV": null}]}, "structure": {"cell": {"a": 3.909, "c": 5.527}, "sites": [["Zn", "2g", 0, 0.5, 0.2629], ["Se", "1a", 0, 0, 0], ["S", "1c", 0.5, 0.5, 0.5]], "relaxed_in": "r²SCAN", "starting_structure": "a calculated one from the Materials Project"}, "ground_state": {"method": "r²SCAN", "program": "our DFT code", "energy_above_hull_meV_per_atom": 10, "magnetic_order": "none"}, "notes_on_the_results": {"notes": ["Charges from +3 to −1 were calculated, in a supercell of 48 atoms whose images lie 10.3 Å apart. There, at one mean-value k-point, away from Γ, VASP relaxed 16 defect structures with PBEsol, and then, with r²SCAN, the best at each charge that the defect held. A relaxation stops, often at its first step in the second functional, once it is predicted to gain under 4 meV more in the first or 8 meV in the second, and that gain is counted. One that runs out of steps may have up to 50 meV left. The size correction (after Kumagai and Oba) uses a static permittivity of 9.0.", "VASP then ran HSE06 on four of the defect's structures and on the perfect cell, with the atoms held. Those are the states that were stable in r²SCAN or might become so, and the hybrid hasn't tested any other charge. The valence-band top is the perfect cell's highest level, moved by r²SCAN's step from its k-point to the true top, and the gap of 2.8 eV is HSE06's by our DFT code.", "A carrier is widely spread in the hybrid. In so small a cell its exchange with itself and the size correction then make its level too deep, so that isn't settled. In our tests such acceptors came out 0.15 to 0.35 eV deeper than measured.", "As the Fermi level rises through the gap, the defect's charge goes from 0 to −1. (0/−1) isn't settled, and came out 0.30 eV above the valence-band top and 2.46 eV below the conduction-band bottom. No positive state was found to be stable in the gap (though the crossing (+1/0) lies only 0.15 eV inside the valence band).", "Counting from the valence-band top, the study from r²SCAN's energies, in the same gap, has (0/−1) shallow, about 0.098 eV from the valence-band top by a hydrogen-like model.", "At a charge of −1, it has 4 Zn at 1.97 Å, where S had 4 Zn at 2.35 Å. At a charge of 0, with one unpaired electron, it has 4 Zn at 1.97 Å, where S had 4 Zn at 2.35 Å.", "At a charge of +2, HSE06 leaves a force of 1.2 eV/Å, net of any in the perfect cell, on an atom of a localised state that misses being stable by 0.38 eV, so that state might gain up to some tenths of an eV by relaxing. At a charge of 0 a carrier has a wide orbital, which in so small a cell gains up to 0.13 eV too much by exchange with itself, so it may be bound that much less.", "HSE06 often makes so wide a gap too narrow, by a few tenths of an eV or, in the widest, by over 2 eV, so levels may lie further from one edge or both than is given, and one just inside the true gap may be missed."]}, "run_times": {"this_property": ["Our DFT code, r²SCAN single point (4 atoms, 96 k-points): 10 s on 4 vCPUs (AMD EPYC 7R43).", "Our DFT code, HSE06 single point (4 atoms, 108 k-points): 9 s on 16 vCPUs (Intel Xeon).", "Our DFT code, r²SCAN single point with band energies (4 atoms, 216 k-points, bands at 4 k-points): 4 s on 4 vCPUs (AMD EPYC 9R45).", "Our DFT code, r²SCAN DFPT Γ-point phonons, permittivity and Born charges with their ground state (4 atoms, 245 k-points, further k-points of its own for the field's response): 20 s on 4 vCPUs (AMD EPYC 9R45).", "pydefect, finite-size charge corrections, 20 runs: 2 to 3 s each on 4 vCPUs, summing to 45 s.", "Its runs, timed or not, include those on the perfect crystal, and the semilocal search for the defect's structures."]}}